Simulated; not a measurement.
{"formula": "UAs2", "space_group": "P4/nmm", "property": "relaxed structure and ground state", "method": {"name": "MS2", "program": "VASP 6.6.1", "in_general": "The crystal is relaxed with density functional theory in VASP, a plane-wave PAW code, using MS2, a meta-GGA functional, with spin. DFT starts from a learned potential's guess (PET-MAD or PET-OMat) where that lies near the starting structure, and from the starting structure too where the guess goes far. A few collinear magnetic orders are tried wherever a moment survives, and the relaxation keeps the starting symmetry unless such an order lowers it. All this is at 0 K, for perfectly ordered crystals, without zero-point energy, spin–orbit coupling, a Hubbard U or long-range dispersion forces. VASP gives the energies, forces and stresses, and our own optimiser moves the atoms and the cell, with the stress corrected for the finite cutoff. In our tests, runs on one structure settled in states up to 0.17 eV per atom apart, and volumes were up to 8% too small.", "caveats": ["The moments on uranium are the spins alone, without the orbital moment, which opposes the spin and is usually as large or larger. The real moments on uranium, and their order, may be quite different, and in many such metals they vanish.", "Spin–orbit coupling, which is left out, splits the 5f bands of uranium, and DFT can miss strong correlation in them, so the real states at the Fermi level may be quite different.", "In our tests on magnetic metals, MS2's runs in VASP on one structure settled in states up to 0.17 eV per atom apart."]}, "notes": ["The moments on uranium are the spins alone, without the orbital moment, which opposes the spin and is usually as large or larger. The real moments on uranium, and their order, may be quite different, and in many such metals they vanish.", "Uranium has no stable isotope, so this crystal is radioactive."], "caution": "Some of these results are doubtful; see the notes after them.", "values": {"volume_Å3_per_atom": 20.51, "density_g_per_cm3": 10.47, "formation_energy_eV_per_atom": -0.611, "band_gap_eV": 0.0, "magnetic_order": "ferromagnetic", "net_spin_moment_μB_per_formula_unit": 1.62, "largest_atomic_spin_moment_μB": 1.51}, "structure": {"origin_choice": 2, "cell": {"a": 3.929, "c": 7.97}, "sites": [["U", "2c", 0.25, 0.25, 0.2849], ["As", "2a", 0.75, 0.25, 0], ["As", "2c", 0.25, 0.25, 0.6436]], "relaxed_in": "MS2", "starting_structure": "a measured one from the Crystallography Open Database", "before_relaxation": {"space_group": "P4/nmm", "origin_choice": 2, "cell": {"a": 3.954, "c": 8.116}, "sites": [["U", "2c", 0.25, 0.25, 0.2827], ["As", "2a", 0.75, 0.25, 0], ["As", "2c", 0.25, 0.25, 0.641]]}}, "measured": ["Measured at an unlisted temperature: a = 3.954 Å and c = 8.116 Å (Journal de Physique (Paris) 26, 561, 1965; COD 1541347). The relaxed volume is 3.0% smaller. In the measured cell, the relaxed fractional coordinates put every atom within 0.03 Å of its measured place."], "notes_on_the_results": {"notes": ["Relaxed UAs₂: space group P4/nmm, 6 atoms in the primitive cell, 20.51 Å³ per atom, 10.47 g/cm³", "Neighbours: U has 9 As (4 at 2.84, 1 at 2.86 and 4 at 3.00 Å). As1 has 4 As at 2.78 Å and 4 U at 3.00 Å. As2 has 5 U (4 at 2.84 and 1 at 2.86 Å). The shortest U–U distance is 3.93 Å.", "Formation energy: −0.611 eV per atom, from α-U (space group Cmcm) and grey As (space group R-3m).", "Magnetism: undecided, since an order that lay near or below parallel spins in rougher runs has no final run on this structure. The results here are for the lowest that has one, which is ferromagnetic, with a net moment of 1.62 μB per formula unit (μ₀M = 0.307 T). The moments within atomic spheres, whose radii are about 0.4 of each atom's shortest bond and so grow with it, are U 1.51, As2 −0.09 μB.", "This is the lowest state found from eight collinear starts. On the structure to which parallel spins first relaxed, rougher runs with fewer k-points give the states these energies in meV per U, by the share of U–U pairs that are opposed: parallel, 0; none at 3.90 Å, none at 4.41 Å, all at 5.28 Å and none at 5.52 Å, +1.5; half at 3.90 Å, half at 4.41 Å, half at 5.28 Å and all at 5.52 Å, +2.9; none at 3.90 Å, all at 4.41 Å, none at 5.28 Å and none at 5.52 Å, +21; all at 3.90 Å, half at 4.41 Å, half at 5.28 Å and none at 5.52 Å, +21. With each relaxed and with the full k-points, the best other state lies 16.6 meV per U higher. The list leaves out further states, from +23 up.", "Parallel spins gain 30 meV per U by a distortion that changes the crystal's symmetry, to which an opposed order led. Much of that gain may come from another filling of the f orbitals, and not from the atoms' moves.", "That distortion strains the crystal by up to 1.8%, which is averaged out in the structure above.", "Another order, which lay 1.5 meV per U above parallel spins in the rougher runs, has no final run on this state's structure. So their lead may be smaller, and none is counted.", "Band gap (MS2): none, so it is a metal. The density of states at the Fermi level, averaged over about 0.1 eV, is 0.91 per eV per atom. Its spin polarisation is 55%, in favour of the majority spin. Spin–orbit coupling, which is left out, splits the 5f bands of uranium, and DFT can miss strong correlation in them, so the real states at the Fermi level may be quite different."], "on_the_method": {"caveats": ["Another order, which lay 1.5 meV per U above parallel spins in the rougher runs, has no final run on this state's structure. So their lead may be smaller, and none is counted."]}}, "run_times": {"this_calculation": ["VASP, MS2 single point, 9 runs (light settings): from 1.8 min (6 atoms, 192 k-points) to 18 min (12 atoms, 96 k-points, spin-polarised) on 4 vCPUs, summing to 63 min.", "VASP, MS2 single point, 8 runs (spin-polarised): from 2.2 min (6 atoms, 384 k-points) to 2.4 h (24 atoms, 54 k-points, light settings) on 16 vCPUs, summing to 3.5 h.", "The learned potential PET-OMat, finite-difference Hessian to precondition DFT's relaxation, 5 runs: from 7 s (6 atoms) to 23 s (12 atoms) on 4 vCPUs, summing to 64 s.", "VASP, MS2 relaxation, 3 runs (spin-polarised): from 4.1 min (6 atoms, 192 k-points, 3 steps) to 28 min (12 atoms, 80 k-points, 4 steps) on 16 vCPUs (AMD EPYC), summing to 50 min.", "VASP, MS2 relaxation, 2 runs (12 atoms, 192 k-points, spin-polarised, 3 steps): 25 to 30 min each on 32 vCPUs.", "VASP, MS2 single point with band energies (6 atoms, 392 k-points, bands at 195 k-points, spin-polarised): 16 min on 16 vCPUs (AMD EPYC).", "Together these used 107 vCPU-hours."]}}